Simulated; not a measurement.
{"material": "amorphous Si₅₆Ca₄₄ oxynitride with 31% N", "family": "silicate glasses and oxynitrides", "design": {"base": "Si", "second": "Ca", "second_percent": 44, "third": null, "third_percent": 0, "fourth": null, "fourth_percent": 0, "nitrogen": 31}, "nominal_atomic_percent": {"Ca": 18.72, "N": 17.81, "O": 39.65, "Si": 23.82}, "method": "One cell of this glass, which learned potentials quenched from the melt and DFT then relaxed. One cell's values scatter about the glass's. Springs kept the hot anions from pairing. So fast a quench leaves more disorder than a real glass has, and the composition may really crystallise or unmix. VASP then calculated the cells in r²SCAN+rVV10 at one k-point, without spin. A learned potential proposes how the ions follow a strain or a field, and directions in which it slides are pinned. That can leave one cell's modulus a fifth too high. The moduli are Voigt's averages, an upper bound. Neighbours are counted within 1.32 times the cation's usual distance to its three nearest anions, and their means are over the cations. The mean bond length averages each kind of bond's median. The formation energy is from the elements' crystals and molecules, with no correction. The electrons' responses are plain r²SCAN's. The spectrum is of independent electrons on a finer mesh, with the empty bands raised by HSE06's shift. Tauc's line is fitted where α is 30,000 to 200,000 per cm, and no gap is given where it ends well below the cells' lowest transitions. The index is at 633 nm, from ε∞ in a finite field, with that spectrum's dispersion.", "check_against_measurements": {"summary": "Against measurements on dense films and bulk glasses of oxides and oxynitrides, this method's mean error, and its root-mean-square error in a change, were: density 1% low and 5% (45 cases); Young's modulus 18% low and 21% (29 cases); index 1% high and 3% (34 cases); dielectric constant κ 3% low and 37% (76 cases); Tauc gap 13% low and 23% (31 cases, and 1 with no value). Over amorphous materials of all sorts, they were 1% high and 2% for 50 bond lengths, and 1% high and 13% for 53 coordination numbers. No formation energy or thermal conductivity was compared.", "properties": {"density": {"bar": "met", "least_change_taken_as_resolved": "12%"}, "Young's modulus": {"bar": "missed, with an error in a change of 21% (23% among films), against a bar of 11% and 64% for predicting no change", "least_change_taken_as_resolved": "26%"}, "refractive index": {"bar": "missed, with an error in a change of 4.1% among films, against a bar of 3.5% and 19% for predicting no change", "least_change_taken_as_resolved": "7%"}, "dielectric constant κ": {"bar": "missed, with an error in a change of 37% (45% among films), against a bar of 15% and 90% for predicting no change", "least_change_taken_as_resolved": "45%"}, "Tauc gap": {"bar": "missed, with an error in a change of 23%, against a bar of 9% and 39% for predicting no change", "least_change_taken_as_resolved": "26%"}, "mean bond length": {"bar": "missed, with an error in a change of 2.7% among films, against a bar of 2% and 22% for predicting no change", "least_change_taken_as_resolved": "4%"}, "mean coordination number": {"bar": "missed, with an error in a change of 13% (15% among films), against a bar of 10% and 69% for predicting no change", "least_change_taken_as_resolved": "17%"}}}, "atoms_in_the_cell": {"Ca": 19, "N": 18, "O": 40, "Si": 24}, "density_g_per_cm3": 2.949, "youngs_modulus_gpa": 112.552, "mean_coordination": 5.116, "mean_bond_length_angstrom": 2.089, "formation_energy_ev_per_atom": -2.599, "bulk_modulus_gpa": 72.453, "shear_modulus_gpa": 45.344, "failures": [], "structure_from_the_learned_potential": {"cubic_cell_side_angstrom": 10.968, "positions_angstrom": {"Ca": [[4.379, 2.744, 1.78], [10.732, 4.565, 2.941], [10.208, 9.593, 2.132], [6.162, 5.338, 0.874], [1.192, 1.025, 4.544], [2.006, 4.451, 5.802], [3.254, 10.799, 1.825], [1.2, 6.729, 8.418], [5.994, 0.165, 4.109], [3.846, 8.382, 5.548], [10.437, 4.051, 10.645], [7.431, 4.711, 8.351], [8.068, 7.275, 3.196], [5.015, 2.204, 7.847], [0.082, 10.276, 9.675], [8.447, 1.598, 1.619], [3.078, 5.266, 10.697], [5.205, 8.161, 9.182], [0.253, 7.295, 4.719]], "N": [[9.081, 0.426, 8.436], [5.435, 4.507, 6.904], [7.034, 7.164, 10.541], [3.863, 6.924, 3.811], [4.79, 0.177, 9.231], [2.442, 10.103, 10.42], [7.093, 9.04, 7.993], [6.9, 4.825, 4.551], [4.047, 4.066, 4.389], [7.346, 0.152, 10.144], [2.301, 1.416, 8.839], [8.203, 8.705, 1.254], [0.593, 0.383, 6.943], [8.756, 3.018, 3.564], [7.061, 8.787, 5.151], [9.024, 4.059, 6.29], [5.479, 2.193, 5.367], [2.676, 2.148, 6.116]], "O": [[1.659, 9.188, 5.47], [1.777, 5.297, 3.699], [5.739, 7.563, 1.979], [4.955, 5.81, 9.127], [3.46, 1.415, 3.582], [0.971, 5.586, 0.71], [8.733, 2.536, 10.502], [9.132, 8.965, 9.692], [10.424, 0.386, 0.548], [3.196, 8.381, 1.463], [7.801, 6.521, 6.66], [5.557, 9.39, 0.179], [5.296, 0.783, 1.053], [9.357, 5.995, 4.509], [9.294, 10.006, 6.205], [0.451, 3.087, 7.445], [3.095, 6.148, 7.137], [9.369, 1.5, 5.818], [9.793, 4.894, 8.702], [2.866, 7.41, 9.951], [6.485, 3.301, 2.125], [8.172, 10.858, 3.705], [10.687, 7.183, 2.436], [9.635, 8.767, 4.091], [9.801, 6.728, 10.898], [0.619, 8.793, 7.939], [3.914, 5.023, 1.828], [3.965, 3.079, 10.452], [2.919, 10.032, 7.624], [0.313, 5.633, 6.662], [1.015, 0.289, 2.495], [8.07, 5.271, 2.083], [0.159, 3.091, 4.721], [7.105, 2.485, 8.496], [10.82, 2.714, 1.605], [2.025, 1.717, 0.582], [0.791, 8.325, 0.372], [4.445, 9.515, 3.417], [1.555, 3.801, 9.832], [5.38, 7.348, 6.96]], "Si": [[9.795, 0.4, 6.888], [2.476, 2.533, 10.143], [1.545, 1.833, 7.34], [8.07, 1.572, 9.394], [7.558, 4.073, 3.092], [5.698, 0.038, 10.63], [8.261, 5.401, 5.51], [3.384, 5.367, 3.37], [6.622, 8.323, 0.8], [8.039, 10.013, 8.931], [9.529, 2.905, 5.034], [4.293, 8.058, 2.702], [5.584, 3.964, 5.313], [1.406, 9.771, 6.948], [2.411, 8.55, 0.006], [6.952, 8.026, 6.669], [3.169, 10.856, 9.097], [8.597, 7.819, 10.77], [3.848, 2.346, 4.873], [10.388, 4.423, 7.296], [8.496, 9.672, 4.794], [4.65, 5.838, 7.521], [0.134, 6.902, 0.94], [0.558, 1.313, 1.298]]}}, "structure_relaxed_by_dft": {"cubic_cell_side_angstrom": 10.944, "positions_angstrom": {"Ca": [[4.35, 2.737, 1.774], [10.7, 4.57, 2.931], [10.188, 9.58, 2.137], [6.144, 5.295, 0.837], [1.185, 1.026, 4.529], [1.996, 4.434, 5.79], [3.238, 10.77, 1.835], [1.165, 6.687, 8.416], [6.002, 0.182, 4.052], [3.852, 8.371, 5.551], [10.411, 4.066, 10.628], [7.397, 4.73, 8.377], [8.096, 7.24, 3.17], [5.004, 2.191, 7.819], [0.086, 10.236, 9.66], [8.445, 1.6, 1.612], [3.073, 5.273, 10.678], [5.163, 8.163, 9.148], [0.287, 7.261, 4.703]], "N": [[9.061, 0.448, 8.416], [5.422, 4.488, 6.895], [7.017, 7.129, 10.485], [3.855, 6.914, 3.825], [4.783, 0.182, 9.223], [2.436, 10.093, 10.412], [7.045, 9.047, 7.978], [6.887, 4.825, 4.533], [4.03, 4.06, 4.383], [7.336, 0.169, 10.136], [2.295, 1.421, 8.828], [8.193, 8.666, 1.236], [0.593, 0.371, 6.93], [8.726, 3.0, 3.547], [7.064, 8.75, 5.129], [8.994, 4.034, 6.272], [5.475, 2.189, 5.34], [2.68, 2.142, 6.118]], "O": [[1.664, 9.159, 5.451], [1.76, 5.299, 3.7], [5.719, 7.513, 1.956], [4.934, 5.805, 9.118], [3.424, 1.411, 3.575], [0.987, 5.583, 0.714], [8.723, 2.557, 10.492], [9.112, 8.947, 9.648], [10.405, 0.398, 0.53], [3.184, 8.359, 1.471], [7.789, 6.504, 6.669], [5.549, 9.359, 0.172], [5.279, 0.77, 1.079], [9.35, 5.978, 4.512], [9.275, 9.969, 6.205], [0.434, 3.062, 7.434], [3.079, 6.131, 7.119], [9.351, 1.483, 5.788], [9.756, 4.873, 8.686], [2.84, 7.399, 9.926], [6.451, 3.3, 2.116], [8.187, 10.814, 3.678], [10.621, 7.142, 2.426], [9.647, 8.735, 4.089], [9.797, 6.708, 10.834], [0.61, 8.754, 7.926], [3.897, 5.024, 1.827], [3.968, 3.091, 10.427], [2.907, 10.014, 7.614], [0.309, 5.605, 6.65], [1.006, 0.291, 2.489], [8.069, 5.244, 2.05], [0.163, 3.085, 4.708], [7.071, 2.504, 8.513], [10.798, 2.724, 1.6], [2.036, 1.732, 0.588], [0.775, 8.328, 0.392], [4.465, 9.497, 3.396], [1.55, 3.816, 9.798], [5.369, 7.324, 6.945]], "Si": [[9.776, 0.396, 6.871], [2.475, 2.547, 10.117], [1.541, 1.821, 7.328], [8.057, 1.584, 9.389], [7.537, 4.063, 3.077], [5.691, 0.038, 10.621], [8.239, 5.387, 5.507], [3.37, 5.366, 3.372], [6.61, 8.277, 0.785], [8.017, 10.01, 8.911], [9.502, 2.893, 5.011], [4.29, 8.03, 2.699], [5.574, 3.959, 5.297], [1.397, 9.736, 6.934], [2.399, 8.539, 0.016], [6.942, 8.012, 6.657], [3.164, 10.838, 9.086], [8.577, 7.793, 10.717], [3.841, 2.338, 4.865], [10.35, 4.396, 7.279], [8.495, 9.632, 4.786], [4.638, 5.823, 7.507], [0.129, 6.891, 0.932], [0.563, 1.324, 1.291]]}}, "run_times": ["melt and quench on the learned potential PET-MAD-S 1.6, 6 runs (101 atoms): 4,031 to 4,603 s each on 4 vCPUs (AMD EPYC, Intel Xeon).", "r²SCAN+rVV10 relaxation in VASP, 6 runs (101 atoms): 297 to 1,548 s each on 16 vCPUs (AMD EPYC, Intel Xeon).", "r²SCAN response to a field in VASP, 4 runs (101 atoms): 944 to 1,848 s each on 16 vCPUs (AMD EPYC).", "r²SCAN+rVV10 force constants in VASP, 4 runs (101 atoms): 580 to 1,406 s each on 16 vCPUs (AMD EPYC).", "r²SCAN+rVV10 elastic constants in VASP, 6 runs (101 atoms): 649 to 1,428 s each on 16 vCPUs (AMD EPYC, Intel Xeon).", "HSE06 levels in VASP, 4 runs (101 atoms): 166 to 216 s each on 16 vCPUs (AMD EPYC, Intel Xeon).", "r²SCAN optical spectrum in VASP, 4 runs (101 atoms): 474 to 702 s each on 16 vCPUs (AMD EPYC, Intel Xeon)."]}